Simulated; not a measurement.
{"formula": "CoPd7", "space_group": "Fm-3m", "property": "relaxed structure and formation energy", "method": {"name": "r²SCAN", "program": "dft", "known_error": "On magnetic metals in our tests, it missed measured formation enthalpies by 0.08 eV per atom and volumes by 2% on average. Its competing phases and elements may have used one too. Put on one zero, their energies agreed within 0.13 meV per atom in nine of ten, but about one magnetic run in fifty ended in another state."}, "notes": ["A learned potential took the relaxation's first steps, and DFT finished it. No distortion of lower symmetry was looked for, except any that an order of spins or orbitals brings, so the crystal may be unstable against one.", "The hull is built from a list of measured and predicted phases of these elements, in the same method. Most of those were relaxed by a learned potential and then loosely by DFT, which in a few left the potential's cell as it was.", "In our tests the cohesive energies of 22 transition metals missed by 0.4 eV per atom on average, and a compound carries its elements' errors in proportion.", "The states at the Fermi level are averaged over about 0.1 eV.", "A label such as Pd1 counts that element's sites, in the structure's order.", "The formation energy is relative to ferromagnetic fcc Co (lower in r²SCAN than its usual form) and fcc Pd (ferromagnetic in r²SCAN, unlike the real metal; the moments lower it by about 10 meV per atom).", "r²SCAN puts the magnetic metals Cr, Fe and Co too low in energy beside many of their compounds, so one that has been made can seem unstable, most of all where that element is among its competing phases. In our tests, the formation energies of CoSb, Co₂P, Zr₂Co, HfCo₂, FeGe, FeSi and Cr₃Si lay about 0.1 to 0.2 eV per atom above measured ones, but those of Pt's alloys with Cr or Fe (CrPt₃, FePt, FePt₃ and Fe₃Pt) lay about as far below.", "r²SCAN can give a metal moments that are too large, or that the real one lacks, and can choose the wrong order."], "values": {"formation_energy_eV_per_atom": -0.009, "energy_above_hull_meV_per_atom": 12, "cohesive_energy_eV_per_atom": 4.19, "band_gap_eV": 0.0, "states_at_fermi_level_per_eV_per_atom": 0.96, "unenhanced_sommerfeld_coefficient_mJ_per_K2_per_mol_of_atoms": 2.25, "density_g_per_cm3": 11.4, "volume_Å3_per_atom": 14.64, "magnetic_order": "ferromagnetic", "kind_of_order_is_decided_in_this_method": true, "net_moment_μB_per_formula_unit": 4.58, "dimensions_of_bonding": 3, "is_polar": false, "nearest_neighbours_Å": {"Co–Pd": 2.75, "Pd–Pd": 2.75}, "neighbours": {"Co": "12 Pd at 2.75 Å [cuboctahedron]", "Pd1": "12 Pd at 2.75 Å [cuboctahedron]", "Pd2": "2 Co at 2.75 Å and 10 Pd at 2.75 Å [cuboctahedron]"}, "lowest_mixture_of_other_formulas": [{"formula": "CoPd8", "space_group": "I4/mmm", "share_of_atoms": 0.938, "formation_energy_eV_per_atom": -0.021, "structure_is_from": "OQMD"}, {"formula": "CoPd2", "space_group": "I4/mmm", "share_of_atoms": 0.062, "formation_energy_eV_per_atom": -0.025, "structure_is_from": "Alexandria"}], "energy_above_that_mixture_meV_per_atom": 12}, "structure": {"cell": {"a": 7.766}, "sites": [["Co", "4a", 0, 0, 0], ["Pd", "4b", 0.5, 0.5, 0.5], ["Pd", "24d", 0, 0.25, 0.25]], "relaxed_in": "r²SCAN", "before_relaxation": {"source": "a calculated one from the Open Quantum Materials Database", "space_group": "Fm-3m", "cell": {"a": 7.829}, "sites": [["Co", "4a", 0, 0, 0], ["Pd", "4b", 0.5, 0.5, 0.5], ["Pd", "24d", 0, 0.25, 0.25]]}}, "notes_on_the_results": {"notes": ["Another structure of this formula, one from Alexandria in space group I4/mmm, lies 4 meV per atom above the crystal, which counts as a tie, and has nearly the same volume."]}, "run_times": {"relaxation_and_ground_state": ["The learned potential PET-OMat, first guess at the structure, which DFT may not use (8 atoms): 10 s on 4 vCPUs (AMD EPYC).", "r²SCAN single point, 6 runs (8 atoms): from 6 s (7×7×7 k-mesh, light settings) to 17 s (9×9×9 k-mesh, spin-polarised) on 4 vCPUs (AMD EPYC), summing to 62 s.", "r²SCAN single point, 4 runs (spin-polarised): from 12 s (16 atoms, 256 k-points, light settings) to 47 s (16 atoms, 392 k-points) on 16 vCPUs (AMD EPYC), summing to 2.0 min.", "r²SCAN relaxation (8 atoms, 7×7×7 k-mesh, spin-polarised, 4 steps): 16 s on 4 vCPUs (AMD EPYC).", "r²SCAN relaxation (16 atoms, 392 k-points, spin-polarised, 4 steps): 44 s on 16 vCPUs (AMD EPYC).", "r²SCAN single point (8 atoms, 7×7×7 k-mesh, spin-polarised, light settings): 22 s on 4 vCPUs (AMD EPYC).", "r²SCAN single point with band energies (8 atoms, 9×9×9 k-mesh, bands at 72 k-points, spin-polarised): 34 s on 4 vCPUs (AMD EPYC).", "Together these used 53 vCPU-minutes."]}}